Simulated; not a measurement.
{"formula": "CsK5O2I2", "space_group": "Cmmm", "property": "electric field gradients and quadrupole couplings", "method": {"name": "r²SCAN+rVV10", "program": "dft", "known_error": "In our tests on 74 crystals, 83 quadrupole couplings of various elements lay typically 10% from the measured ones, and within 25% four times in five, though small ones can be far off."}, "notes": ["The gradients are for atoms at rest. Vzz is the tensor's principal value of largest size. A coupling is the size of eQVzz/h, for the isotope's tabulated quadrupole moment Q (Stone, IAEA, INDC(NDS)-0833, 2021). A site's number counts its element's sites in the structure's order.", "Spin–orbit coupling is left out, which can move the gradients at and beside I. In our tests it moved some heavy elements' by next to nothing, and Bi's in Bi₂Se₃ by over half.", "The remaining notes are on the crystal's structure and ground state.", "The gap in r²SCAN+rVV10 is typically 20 to 30% too narrow, by our tests."], "values": {"sites": {"Cs": {"Vzz_1e21_V_per_m2": -26.8, "asymmetry": 0.02, "isotope": "133Cs", "quadrupole_coupling_size_MHz": 2.22, "highest_NQR_line_MHz": 0.476}, "K1": {"Vzz_1e21_V_per_m2": -8.64, "asymmetry": 0.0, "isotope": "39K", "quadrupole_coupling_size_MHz": 12.6, "highest_NQR_line_MHz": 6.3}, "K2": {"Vzz_1e21_V_per_m2": -8.73, "asymmetry": 0.01, "isotope": "39K", "quadrupole_coupling_size_MHz": 12.7, "highest_NQR_line_MHz": 6.36}, "K3": {"Vzz_1e21_V_per_m2": -8.82, "asymmetry": 0.0, "isotope": "39K", "quadrupole_coupling_size_MHz": 12.9, "highest_NQR_line_MHz": 6.43}, "O": {"Vzz_1e21_V_per_m2": -1.55, "asymmetry": 0.11, "isotope": "17O", "quadrupole_coupling_size_MHz": 0.958, "highest_NQR_line_MHz": 0.287}, "I": {"Vzz_1e21_V_per_m2": 3.78, "asymmetry": 0.08, "Vzz_axis": "along b", "isotope": "127I", "quadrupole_coupling_size_MHz": 62.8, "highest_NQR_line_MHz": 18.8}}}, "structure": {"cell": {"a": 10.596, "b": 10.985, "c": 5.285}, "sites": [["Cs", "2a", 0, 0, 0], ["K", "2b", 0.5, 0, 0], ["K", "4e", 0.25, 0.25, 0], ["K", "4j", 0, 0.2586, 0.5], ["O", "4i", 0, 0.2607, 0], ["I", "4h", 0.2604, 0, 0.5]], "relaxed_in": "r²SCAN+rVV10", "starting_structure": "a calculated one, made by putting other elements into a structure from the Materials Project or the Crystallography Open Database and relaxing it with the learned potential PET-OMat"}, "ground_state": {"method": "r²SCAN+rVV10", "program": "dft", "energy_above_hull_meV_per_atom": 25, "magnetic_order": "none"}, "notes_on_the_results": {"notes": ["By Löwdin's projections, I's p orbital along the axis of Vzz holds 1.87 electrons, and the two across it 1.85 each on average. These counts move charge from anions to cations, so they compare only between sites with like neighbours, and to about 0.03 electron. In our tests an imbalance of under 0.2 electron followed the gradient poorly."]}, "run_times": {"this_property": ["r²SCAN+rVV10 single point with electric field gradients (10 atoms, 128 k-points): 35 s on 4 vCPUs (Intel Xeon).", "r²SCAN+rVV10 single point (10 atoms, 128 k-points): 34 s on 4 vCPUs (Intel Xeon).", "Together these used 4.6 vCPU-minutes."]}}